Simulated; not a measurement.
{"material": "amorphous SiO₂/largely crystalline HfO₂ with an oxide layer of 50% La and 50% Nb", "family": "dipole layers between amorphous silica and largely crystalline hafnia", "design": {"dopant": "La", "codopant": "Nb", "share": 50}, "added_cations_1e14_per_cm2": {"La": 3.63, "Nb": 3.63}, "method": "Learned potentials made this structure. NEP89 quenched the two films, and PET-MAD relaxed them, and then, with every mass set to 25 u, melted the middle of the stack at 5000 K, held it at 3200 K for 4.5 ps, cooled it to 1400 K in 9 ps and then to 100 K, and relaxed it. r²SCAN at 500 eV (PAW, Γ point, dipole correction) then relaxed it for up to 12 steps, towards 0.12 eV/Å. Atoms tagged 0 stayed where the potentials put them, and those tagged 2 moved as one body. The undoped stacks' and crystalline oxides' values were calculated beforehand in the DFT code, with the same PAW files. A threshold shift is the vacuum step of a blank, which is the same stack with a layer of HfO₂, less this stack's.", "check_against_measurements": "This method missed its check: for six elements, differences between mean shifts were 0.32 V off, where 0.25 was allowed and predicting no change gives 0.44. That supports a large change's direction, and not its size. The other quantities are unchecked. No measured shift was compared for Nb.", "limits": "There is no silicon channel, gate metal or fixed charge, and the layer was put at the interface by hand. The potentials have no explicit long-range electrostatics. PET-MAD's energies favour large dipoles more than r²SCAN's do, so it probably exaggerates differences between layers. The slab's free faces can set its gap. The melt's height is fixed by an assumed volume for each oxide, which the added thickness mostly repeats.", "note": "This is one small glass. Its step scatters from glass to glass by 0.6 to 1.2 V, depending on the layer, so only the mean of many is a prediction. A state's shares are as the DFT code divides it among the atoms, and another division would give other shares.", "zero_of_the_shifts": "The blank only adds HfO₂ to HfO₂, which should shift nothing, yet its vacuum step lies 0.26 ± 0.05 V from that of the stack with no layer, for an unknown cause. So the zero of these shifts is unsure by about that much, and those from the blank were mostly more negative than the measured ones.", "threshold_shift_of_all_cells_V": {"mean": -0.347, "standard_error": 0.067, "cells": 127, "mean_from_the_stack_with_no_layer": -0.077}, "r2SCAN": {"vacuum_step_hafnia_less_silica_eV": -1.327, "slab_gap_eV": 3.61, "highest_filled_state_shares": {"O": 0.96, "Si": 0.02, "Hf": 0.0, "La": 0.01, "Nb": 0.01}, "lowest_empty_state_shares": {"O": 0.34, "Si": 0.0, "Hf": 0.04, "La": 0.01, "Nb": 0.6}, "threshold_shift_V": 0.553, "largest_force_left_eV_per_angstrom": 0.114, "dopants": {"La": {"effective_coordination_number": 4.97, "oxygen_bond_angstrom": 2.426, "share_of_its_oxygens_on_Si": 0.32, "share_of_its_oxygens_on_Hf": 0.42}, "Nb": {"effective_coordination_number": 4.68, "oxygen_bond_angstrom": 1.918, "share_of_its_oxygens_on_Si": 0.24, "share_of_its_oxygens_on_Hf": 0.35}}, "Si_O_Si_bridges": 45, "oxygens_on_one_Si": 7, "O_O_bonds": 0}, "structure_from_the_learned_potentials": {"cell_angstrom": [10.5, 10.5, 30.0], "elements": "O O O O O O Si O O O O Si O Si O O O O O O Si Si O O O Si O O Si Si O O Si O O O Si Si O O O Si O Si O Si O O O O O Si Si Si O O Si Si O Si O Si O Si O O O Si O O O Si O O O Hf O O O Hf Hf Hf O O O Hf Hf O O O O O O O O O O O Hf O O Hf O Hf O Hf O O Hf Hf O O Hf O O Hf Hf Hf O O O O O Hf Hf Hf O O O O O O Hf O O O Hf Hf O O Hf Hf O O La Nb O O O O O O O O O O O Nb La O O O O Nb La La O Nb", "tags": "100011010110110101000100011010111101001101001011100110001101101100100010121122221211212212122221111112212112212121122112222121111212211211122212111111111111111111111111", "positions_angstrom": [[5.301, 3.958, 11.776], [0.661, 9.747, 8.33], [6.392, 0.08, 6.065], [7.056, 6.276, 7.954], [9.571, 1.186, 12.175], [6.8, 4.344, 9.954], [3.548, 4.322, 8.576], [1.999, 1.051, 12.537], [1.014, 5.761, 5.707], [5.942, 8.495, 10.843], [7.5, 5.974, 17.106], [2.032, 4.522, 6.006], [4.587, 6.582, 11.947], [6.41, 9.823, 10.054], [0.21, 8.219, 6.212], [8.692, 1.983, 9.601], [8.786, 9.761, 7.054], [3.744, 5.242, 9.882], [6.623, 9.384, 8.479], [3.448, 2.837, 9.224], [7.683, 5.137, 8.885], [7.082, 6.377, 13.816], [4.848, 4.446, 7.607], [6.923, 8.059, 6.129], [3.56, 4.6, 5.354], [10.162, 6.41, 9.689], [7.097, 2.306, 11.784], [0.083, 6.417, 8.118], [1.663, 9.991, 9.545], [8.781, 2.547, 8.079], [10.392, 7.699, 10.657], [2.889, 8.571, 15.077], [5.172, 8.076, 12.216], [7.946, 3.598, 15.581], [0.452, 0.403, 5.951], [0.392, 4.774, 12.987], [10.4, 6.648, 6.508], [6.131, 1.59, 6.632], [0.78, 2.893, 11.217], [0.876, 9.125, 12.822], [1.228, 3.154, 5.557], [10.412, 4.214, 11.536], [7.602, 1.926, 7.191], [0.953, 1.858, 6.518], [0.465, 5.187, 10.36], [5.069, 4.354, 6.0], [8.607, 6.105, 9.808], [6.366, 7.775, 13.337], [5.374, 0.523, 10.338], [2.431, 1.623, 7.127], [10.278, 2.245, 7.572], [0.674, 1.371, 11.676], [8.292, 1.397, 11.067], [3.51, 1.493, 8.319], [5.62, 2.829, 5.68], [5.017, 1.381, 7.785], [1.174, 8.084, 11.592], [7.127, 4.032, 11.565], [8.871, 6.285, 6.022], [4.185, 5.124, 11.459], [0.709, 0.467, 10.369], [7.275, 6.494, 6.363], [7.231, 5.316, 12.609], [1.865, 5.454, 13.171], [2.263, 4.556, 7.618], [8.531, 4.134, 7.947], [7.792, 10.374, 10.795], [10.399, 9.663, 6.884], [6.222, 5.468, 5.608], [3.064, 0.186, 9.129], [2.141, 8.748, 10.452], [7.186, 9.444, 6.944], [2.364, 6.091, 19.017], [4.021, 10.185, 24.634], [4.486, 10.467, 16.898], [9.469, 2.643, 20.518], [9.258, 2.538, 22.632], [7.518, 7.745, 24.588], [7.523, 10.188, 24.637], [5.769, 3.786, 24.216], [5.826, 8.068, 20.549], [7.52, 1.127, 23.111], [1.156, 0.095, 15.069], [5.742, 1.331, 18.965], [4.019, 2.492, 24.584], [7.484, 5.538, 19.15], [4.024, 6.372, 23.111], [9.271, 0.008, 22.823], [2.651, 8.78, 18.395], [4.018, 4.935, 24.642], [9.218, 6.814, 18.807], [2.264, 2.532, 22.631], [0.524, 4.932, 24.646], [9.266, 7.786, 22.631], [5.773, 0.009, 22.819], [3.968, 9.062, 20.571], [7.22, 3.658, 17.981], [4.672, 5.042, 17.346], [9.309, 8.129, 20.458], [0.86, 3.612, 19.946], [4.033, 0.801, 14.143], [5.773, 9.037, 24.209], [5.766, 2.535, 22.628], [4.291, 5.332, 19.393], [7.519, 4.937, 24.646], [0.328, 5.398, 19.046], [5.754, 6.738, 19.042], [0.514, 2.49, 24.587], [9.268, 3.787, 24.221], [5.567, 2.544, 20.507], [5.772, 5.256, 22.827], [0.472, 6.553, 20.843], [7.52, 6.375, 23.116], [4.043, 6.563, 20.997], [8.94, 1.674, 18.815], [2.274, 9.034, 24.209], [0.524, 6.369, 23.114], [4.067, 10.313, 18.916], [9.653, 8.806, 16.27], [2.28, 7.781, 22.624], [7.513, 2.494, 24.589], [4.028, 7.743, 24.582], [9.272, 5.26, 22.834], [2.287, 7.866, 20.31], [4.02, 1.123, 23.109], [9.223, 6.919, 16.49], [9.031, 4.499, 19.979], [7.568, 6.727, 20.917], [0.442, 1.311, 21.011], [0.529, 7.74, 24.581], [4.024, 1.216, 20.994], [2.272, 5.254, 22.824], [9.271, 9.038, 24.214], [7.521, 1.628, 20.952], [0.545, 6.349, 17.086], [0.522, 10.181, 24.64], [7.467, 0.133, 19.434], [2.221, 2.198, 20.441], [3.724, 3.509, 19.969], [2.269, 0.006, 22.82], [0.52, 1.122, 23.114], [2.27, 3.786, 24.216], [8.992, 9.479, 18.876], [5.773, 7.784, 22.624], [2.794, 6.775, 16.51], [8.841, 2.834, 17.043], [8.455, 6.76, 14.613], [5.39, 2.757, 15.889], [9.516, 1.241, 16.303], [6.051, 4.435, 20.159], [1.851, 6.829, 12.302], [6.915, 0.295, 15.061], [4.064, 9.165, 12.644], [2.366, 1.013, 18.845], [6.051, 5.615, 14.881], [0.644, 9.016, 20.191], [5.958, 9.36, 18.957], [2.418, 9.89, 13.941], [0.489, 10.177, 17.926], [7.553, 9.297, 20.948], [2.269, 5.65, 14.686], [2.95, 4.522, 12.345], [8.852, 3.908, 11.477], [6.252, 4.457, 16.354], [9.278, 10.25, 14.536], [4.334, 1.682, 11.832], [10.148, 3.99, 17.519], [5.272, 0.912, 15.548]]}, "structure_after_r2SCAN": {"cell_angstrom": [10.5, 10.5, 30.0], "elements": "O O O O O O Si O O O O Si O Si O O O O O O Si Si O O O Si O O Si Si O O Si O O O Si Si O O O Si O Si O Si O O O O O Si Si Si O O Si Si O Si O Si O Si O O O Si O O O Si O O O Hf O O O Hf Hf Hf O O O Hf Hf O O O O O O O O O O O Hf O O Hf O Hf O Hf O O Hf Hf O O Hf O O Hf Hf Hf O O O O O Hf Hf Hf O O O O O O Hf O O O Hf Hf O O Hf Hf O O La Nb O O O O O O O O O O O Nb La O O O O Nb La La O Nb", "tags": "100011010110110101000100011010111101001101001011100110001101101100100010121122221211212212122221111112212112212121122112222121111212211211122212111111111111111111111111", "positions_angstrom": [[5.302, 3.928, 11.75], [0.661, 9.747, 8.33], [6.392, 0.08, 6.065], [7.056, 6.276, 7.954], [9.548, 1.149, 12.157], [6.787, 4.314, 9.916], [3.548, 4.322, 8.576], [1.927, 1.048, 12.637], [1.014, 5.761, 5.707], [5.914, 8.457, 10.789], [7.431, 5.932, 16.948], [2.032, 4.522, 6.006], [4.572, 6.539, 11.954], [6.393, 9.805, 10.047], [0.21, 8.219, 6.212], [8.693, 1.946, 9.587], [8.786, 9.761, 7.054], [3.748, 5.255, 9.866], [6.623, 9.384, 8.479], [3.448, 2.837, 9.224], [7.683, 5.137, 8.885], [7.051, 6.374, 13.714], [4.848, 4.446, 7.607], [6.923, 8.059, 6.129], [3.56, 4.6, 5.354], [10.157, 6.376, 9.681], [7.08, 2.28, 11.762], [0.083, 6.417, 8.118], [1.683, 9.942, 9.535], [8.781, 2.547, 8.079], [10.404, 7.643, 10.67], [3.069, 8.474, 14.95], [5.14, 8.049, 12.158], [7.857, 3.539, 15.384], [0.452, 0.403, 5.951], [0.383, 4.699, 12.928], [10.4, 6.648, 6.508], [6.131, 1.59, 6.632], [0.76, 2.824, 11.151], [0.932, 9.054, 12.788], [1.228, 3.154, 5.557], [10.396, 4.149, 11.479], [7.602, 1.926, 7.191], [0.953, 1.858, 6.518], [0.448, 5.122, 10.306], [5.069, 4.354, 6.0], [8.599, 6.093, 9.817], [6.342, 7.79, 13.276], [5.362, 0.506, 10.334], [2.431, 1.623, 7.127], [10.278, 2.245, 7.572], [0.657, 1.328, 11.691], [8.273, 1.374, 11.05], [3.51, 1.493, 8.319], [5.62, 2.829, 5.68], [5.017, 1.381, 7.785], [1.218, 8.016, 11.556], [7.112, 4.003, 11.525], [8.871, 6.285, 6.022], [4.184, 5.092, 11.436], [0.747, 0.363, 10.435], [7.275, 6.494, 6.363], [7.228, 5.333, 12.498], [1.86, 5.36, 13.112], [2.263, 4.556, 7.618], [8.531, 4.134, 7.947], [7.77, 10.346, 10.8], [10.399, 9.663, 6.884], [6.222, 5.468, 5.608], [3.064, 0.186, 9.129], [2.166, 8.657, 10.383], [7.186, 9.444, 6.944], [2.331, 6.03, 18.873], [3.965, 10.125, 24.45], [4.394, 10.441, 16.807], [9.408, 2.59, 20.318], [9.202, 2.478, 22.449], [7.462, 7.685, 24.405], [7.468, 10.127, 24.453], [5.713, 3.726, 24.033], [5.778, 8.009, 20.376], [7.464, 1.067, 22.928], [1.19, -0.144, 15.143], [5.702, 1.294, 18.778], [3.963, 2.432, 24.4], [7.441, 5.481, 18.983], [3.968, 6.312, 22.927], [9.215, -0.052, 22.639], [2.603, 8.74, 18.268], [3.962, 4.875, 24.458], [9.155, 6.774, 18.634], [2.208, 2.472, 22.448], [0.468, 4.872, 24.463], [9.21, 7.726, 22.447], [5.717, -0.051, 22.636], [3.919, 8.999, 20.442], [7.161, 3.616, 17.792], [4.612, 4.991, 17.206], [9.261, 8.085, 20.29], [0.805, 3.537, 19.683], [4.06, 0.709, 14.071], [5.717, 8.977, 24.025], [5.71, 2.475, 22.445], [4.25, 5.264, 19.237], [7.463, 4.876, 24.462], [0.292, 5.361, 18.87], [5.71, 6.682, 18.88], [0.458, 2.43, 24.403], [9.212, 3.726, 24.037], [5.519, 2.484, 20.328], [5.716, 5.196, 22.643], [0.419, 6.485, 20.671], [7.465, 6.315, 22.933], [4.0, 6.501, 20.832], [8.863, 1.664, 18.604], [2.218, 8.974, 24.026], [0.468, 6.309, 22.93], [4.012, 10.283, 18.821], [9.519, 8.765, 16.171], [2.224, 7.721, 22.441], [7.457, 2.433, 24.406], [3.972, 7.682, 24.398], [9.216, 5.2, 22.65], [2.244, 7.801, 20.154], [3.964, 1.063, 22.925], [9.182, 6.866, 16.376], [8.992, 4.452, 19.825], [7.52, 6.665, 20.748], [0.386, 1.274, 20.831], [0.473, 7.68, 24.397], [3.971, 1.138, 20.793], [2.216, 5.194, 22.64], [9.216, 8.978, 24.03], [7.477, 1.557, 20.77], [0.538, 6.391, 16.966], [0.466, 10.121, 24.456], [7.421, 0.071, 19.25], [2.157, 2.162, 20.26], [3.683, 3.458, 19.846], [2.213, -0.054, 22.637], [0.464, 1.062, 22.93], [2.214, 3.725, 24.033], [8.972, 9.452, 18.733], [5.717, 7.724, 22.441], [2.829, 6.711, 16.386], [8.8, 2.814, 16.833], [8.433, 6.74, 14.493], [5.311, 2.724, 15.756], [9.588, 1.275, 16.102], [6.016, 4.366, 19.98], [1.865, 6.746, 12.262], [6.945, 0.269, 15.128], [4.009, 9.133, 12.529], [2.311, 0.976, 18.681], [6.003, 5.592, 14.736], [0.602, 8.95, 20.077], [5.894, 9.314, 18.802], [2.462, 9.814, 13.913], [0.505, 10.115, 17.739], [7.5, 9.243, 20.776], [2.267, 5.512, 14.627], [2.946, 4.437, 12.277], [8.838, 3.852, 11.439], [6.194, 4.413, 16.195], [9.25, 10.189, 14.442], [4.29, 1.674, 11.8], [10.027, 4.064, 17.294], [5.262, 0.866, 15.508]]}, "run_times": ["melt and quench of 2 cells with the learned potential PET-MAD, 64 runs (168 atoms): 2,417 to 5,120 s each on 4 vCPUs (AMD EPYC, Intel Xeon).", "r²SCAN relaxation, 127 runs (168 atoms): 125 to 1,059 s each on 16 vCPUs (AMD EPYC, Intel Xeon).", "HSE06 single point, 4 runs (168 atoms): 414 to 1,059 s each on 16 vCPUs (AMD EPYC, Intel Xeon)."]}